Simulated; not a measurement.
{"formula": "Ca2Pd2Si", "space_group": "C2/c", "property": "plasma frequency and Fermi velocity", "method": {"name": "r²SCAN", "program": "The DFT code and BoltzTraP2 26.3.1", "known_error": "In our tests on 28 metals, its plasma frequencies missed the measured ones by 13% in the median and were mostly too high, most of all in the magnets Fe and FeSn, at 1.7 and 2.6 times the measured."}, "notes": ["BoltzTraP2 interpolated the bands from 5899 irreducible k-points. The sums over the Fermi surface are at 300 K, without spin–orbit coupling. The plasma frequency is Drude's, unscreened. All electrons are taken to have one mean free path λ, which isn't calculated. Correlations that make electrons heavier are left out."], "caution": "The crystal's structure or ground state is in some doubt; see the notes after the results.", "values": {"plasma_frequency_eV": 3.42, "rms_fermi_velocity_1e5_m_per_s": 4.29, "resistivity_times_mean_free_path_1e-16_ohm_m2": 19.9, "lowest_plasma_frequency_eV": 2.01, "highest_plasma_frequency_eV": 5.16, "resistivity_times_mean_free_path_along_best_axis_1e-16_ohm_m2": 9.72, "resistivity_times_mean_free_path_along_worst_axis_1e-16_ohm_m2": 42.1}, "structure": {"cell": {"a": 9.682, "b": 5.664, "c": 7.751, "beta": 101.62}, "sites": [["Ca", "8f", 0.1525, 0.1261, 0.1529], ["Pd", "8f", 0.1225, 0.3702, 0.5021], ["Si", "4e", 0, 0.6117, 0.25]], "relaxed_in": "r²SCAN", "starting_structure": "a calculated one from the Alexandria database"}, "ground_state": {"method": "r²SCAN", "program": "dft", "energy_above_hull_meV_per_atom": 29, "magnetic_order": "none"}, "notes_on_the_results": {"notes": ["The plasma frequency is 5.16 eV at 4° from c, 2.11 along b and 2.01 at 4° from the normal to the bc plane, with a root mean square of 3.42. On their own k-mesh, these sums have 0.51 states per eV and atom at the Fermi level.", "The resistivity times λ is 9.72 × 10⁻¹⁶ Ω m² at 4° from c, 41.0 along b and 42.1 at 4° from the normal to the bc plane, with a harmonic mean of 19.9.", "The remaining notes are on the crystal's structure and ground state.", "The crystal lies 29 meV per atom above another structure of this formula, one built by analogy with a form of Ca₂Pd₂Ge, in space group Fdd2."]}, "run_times": {"this_property": ["r²SCAN single point with band energies, 14 runs (10 atoms, 240 k-points): from 13 s (bands at 277 k-points) to 30 s (bands at 1,179 k-points) on 16 vCPUs (AMD EPYC), summing to 5.2 min.", "BoltzTraP2, band interpolation and Boltzmann transport, 4 runs (10 atoms, 4 bands): from 3 s (113 irreducible k-points) to 28 s (2,076 irreducible k-points) on 4 vCPUs (AMD EPYC), summing to 40 s.", "BoltzTraP2, band interpolation and Boltzmann transport (10 atoms, 4 bands, 5,899 irreducible k-points): 79 s on 32 vCPUs (Intel Xeon).", "Together these used 2.1 vCPU-hours."]}}